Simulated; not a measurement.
{"formula": "CdZnO2", "space_group": "Cm", "property": "band gap under pressure", "method": {"name": "r²SCAN, from cells of slightly less and more volume with the shape and atoms relaxed, at 0 K", "program": "dft", "known_error": "In our tests of r²SCAN on nine mostly stiff crystals without moments, the gap's dE/d ln V was on average 1.0 eV from the measured one and its dE/dP 7 meV per GPa, though a soft crystal's error per GPa can be many times that."}, "notes": ["The remaining notes are on the crystal's structure and ground state.", "The gap of an oxide of Zn, Cd, In or tetravalent Sn in r²SCAN is often half the real one."], "caution": "The crystal's structure or ground state is in some doubt; see the notes after the results.", "structure": {"cell": {"a": 12.443, "b": 3.156, "c": 5.298, "beta": 89.41}, "sites": [["Cd", "2a", 0, 0, 0], ["Cd", "2a", 0.2399, 0, 0.0548], ["Zn", "2a", 0.3644, 0, 0.4908], ["Zn", "2a", 0.6288, 0, 0.538], ["O", "2a", 0.2176, 0, 0.6429], ["O", "2a", 0.4862, 0, 0.7007], ["O", "2a", 0.615, 0, 0.1701], ["O", "2a", 0.8548, 0, 0.2432]], "relaxed_in": "r²SCAN", "starting_structure": "a calculated one from the Alexandria database"}, "values": {"gap_slope_with_pressure_meV_per_GPa": 11.2, "gap_slope_with_log_volume_eV": -1.46, "least_direct_gap_slope_with_log_volume_eV": -1.46, "hydrostatic_bulk_modulus_GPa": 131}, "ground_state": {"method": "r²SCAN", "program": "dft", "energy_above_hull_meV_per_atom": 85, "band_gap_eV": 0.4, "magnetic_order": "none"}, "notes_on_the_results": {"notes": ["With 2% less and more volume (steps of 0.02 in ln V), and the shape and atoms relaxed, the pressure changes by +2.71 and −2.51 GPa, which is a bulk modulus of 131 GPa. Each 1% of volume changes a by 0.32%, b by 0.36% and c by 0.32%, and the angles too.", "The r²SCAN gap changes by +29 meV when squeezed and by −29 meV when stretched, so dE/d ln V is −1.46 eV and dE/dP is 11.2 meV per GPa.", "The gap stays direct, so the least direct gap has nearly the same slope.", "The remaining notes are on the crystal's structure and ground state.", "Another structure of this formula, one from Alexandria in space group Pna2_1, lies 44 meV per atom below the crystal."]}, "run_times": {"this_property": ["r²SCAN relaxation in a fixed cell, 9 runs (8 atoms, 360 k-points): from 7 s (2 steps) to 17 s (5 steps) on 16 vCPUs, summing to 85 s.", "r²SCAN single point with band energies, 3 runs (8 atoms, 240 k-points): from 26 s (bands at 78 k-points) to 28 s (bands at 85 k-points) on 4 vCPUs (Intel Xeon), summing to 81 s.", "Together these used 28 vCPU-minutes."]}}